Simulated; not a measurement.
{"formula": "Na3Tl3NiBr8", "space_group": "R-3m", "property": "magnetic ground state among collinear orders", "method": {"name": "r²SCAN+U+rVV10 (U = 2.4 eV on Ni)", "program": "dft", "known_error": "On oxides and halides with a U in our tests, it told rightly whether a magnet has a net moment or is an antiferromagnet in 158 of 184, missed measured ordered moments by 0.3 μB on average, and gave an order to 10 of 11 that really have none. Its competing phases and elements may have used any of our builds. Put on one zero, their energies agreed within 0.13 meV per atom in nine of ten, but about one magnetic run in fifty ended in another state."}, "notes": ["The moments are spins alone, and a site's is that within a sphere whose radius is about 0.4 of its atom's shortest bond.", "A label such as Br2 counts that element's sites, in the structure's order.", "The values with spin–orbit coupling rest on a further run, with no atom moved and the spins started along c. All the others leave it out.", "In our tests on five chlorides and bromides, the gap in r²SCAN with a U was up to 1.5 eV too narrow."], "caution": "Some of these results are doubtful; see the notes after them.", "structure": {"cell": {"a": 8.373, "c": 23.021}, "sites": [["Na", "9d", 0.5, 0, 0.5], ["Tl", "9e", 0.5, 0, 0], ["Ni", "3b", 0, 0, 0.5], ["Br", "6c", 0, 0, 0.2377], ["Br", "18h", 0.1486, 0.8514, 0.5643]], "relaxed_in": "r²SCAN+U+rVV10 (U = 2.4 eV on Ni)", "starting_structure": "a calculated one from the Alexandria database"}, "values": {"magnetic_order": "antiferromagnetic", "kind_of_order_is_decided_in_this_method": true, "net_moment_μB_per_formula_unit": 0.0, "site_moments_μB": {"Ni": [1.67, -1.67], "Br2": [0.04, -0.04]}, "with_spin_orbit": {"sizes_of_spin_moments_μB": {"Ni": 1.67}}, "without_it_on_the_same_k_points": {"sizes_of_spin_moments_μB": {"Ni": 1.67}}, "list_of_orders": [{"order": "the ground state's order (spins opposed in 2/3 of the Ni–Ni pairs at 8.37 Å and 2/3 at 9.07 Å)", "energy_meV_per_magnetic_atom": -1.0}, {"order": "spins opposed in 2/3 of the Ni–Ni pairs at 8.37 Å and 1/3 at 9.07 Å", "energy_meV_per_magnetic_atom": -0.9}, {"order": "spins opposed in none of the Ni–Ni pairs at 8.37 Å and all at 9.07 Å", "energy_meV_per_magnetic_atom": -0.4}, {"order": "parallel spins", "energy_meV_per_magnetic_atom": 0}]}, "ground_state": {"method": "r²SCAN+U+rVV10", "program": "dft", "energy_above_hull_meV_per_atom": 53}, "notes_on_the_results": {"notes": ["By their coarse meshes of k-points, the list's energies can be several meV off.", "Spins are opposed in 2/3 of the Ni–Ni pairs at 8.37 Å and in 2/3 at 9.07 Å. The spins form alternating (012) layers, 6.1 Å apart. With its spins parallel, the net moment is 2.00 μB per formula unit, which counts the spin outside the spheres too. The spins lie 8.4 Å or more apart and hardly couple, so they would be paramagnetic at all but the lowest temperatures.", "This is the lowest state found from five collinear starts. The list's distances and energies, per Ni, are from rougher runs with fewer k-points, on the structure relaxed from parallel spins. With the full k-points, and relaxed only where that promised a gain, this state lies 1.0 meV per Ni below parallel spins. Relaxing this order promised next to no gain, so its structure is the one to which the parallel start relaxed. The list leaves out the state without moments, which lies at +2201."]}}